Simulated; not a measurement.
{"formula": "Al2GeTe4", "space_group": "I-4", "property": "relaxed structure and formation energy", "method": {"name": "r²SCAN+rVV10", "program": "dft"}, "notes": ["A learned potential took the relaxation's first steps, and DFT finished it. No distortion of lower symmetry was looked for, except any that an order of spins or orbitals brings, so the crystal may be unstable against one.", "The values with spin–orbit coupling rest on a further run, with no atom moved. All the others leave it out.", "The hull is built from a list of measured and predicted phases of these elements, in the same method. Most of those were relaxed by a learned potential and then loosely by DFT, which in a few left the potential's cell as it was.", "A label such as Al1 counts that element's sites, in the structure's order.", "The formation energy is relative to fcc Al, diamond Ge and trigonal Te.", "Our list of phases has no other structure of this formula, so none was compared.", "Without spin–orbit coupling, a narrow gap in r²SCAN+rVV10 of a compound of Sb, Te, Hg or Tl can be too wide as well as too narrow."], "caution": "Some of these results are doubtful; see the notes after them.", "values": {"formation_energy_eV_per_atom": -0.298, "energy_above_hull_meV_per_atom": 98, "cohesive_energy_eV_per_atom": 3.38, "band_gap_eV": 0.6, "gap_is_direct": false, "least_direct_gap_eV": 1.58, "density_g_per_cm3": 4.55, "volume_Å3_per_atom": 33.24, "magnetic_order": "none", "formation_energy_with_spin_orbit_eV_per_atom": -0.289, "band_gap_with_spin_orbit_eV": 0.6, "least_direct_gap_with_spin_orbit_eV": 1.53, "dimensions_of_bonding": 3, "is_polar": false, "nearest_neighbours_Å": {"Al–Te": 2.63, "Ge–Te": 2.9}, "neighbours": {"Al1": "4 Te at 2.63 Å [AlTe₄ tetrahedron, angles 105 to 112°]", "Al2": "4 Te at 2.63 Å [AlTe₄ tetrahedron, angles 103 to 123°]", "Ge": "4 Te at 2.90 Å [GeTe₄ tetrahedron]", "Te": "2 Al at 2.63 Å (109° apart) and 1 Ge at 2.90 Å"}, "lowest_mixture_of_other_formulas": [{"formula": "Al2Te3", "space_group": "P2_1/c", "share_of_atoms": 0.714, "formation_energy_eV_per_atom": -0.526, "structure_is_from": "the Materials Project"}, {"formula": "GeTe", "space_group": "R-3m", "share_of_atoms": 0.286, "formation_energy_eV_per_atom": -0.069, "structure_is_from": "Alexandria"}], "energy_above_that_mixture_meV_per_atom": 98}, "structure": {"cell": {"a": 6.385, "c": 11.414}, "sites": [["Al", "2a", 0, 0, 0], ["Al", "2c", 0, 0.5, 0.25], ["Ge", "2b", 0, 0, 0.5], ["Te", "8g", 0.2257, 0.2365, 0.8604]], "relaxed_in": "r²SCAN+rVV10", "before_relaxation": {"source": "a calculated one from the Open Quantum Materials Database", "space_group": "I-4", "cell": {"a": 6.433, "c": 11.698}, "sites": [["Al", "2a", 0, 0, 0], ["Al", "2c", 0, 0.5, 0.25], ["Ge", "2b", 0, 0, 0.5], ["Te", "8g", 0.2267, 0.2348, 0.8613]]}}, "notes_on_the_results": {"notes": ["With a gap as narrow as this crystal's, r²SCAN+rVV10 can put the wrong valley lowest, as it does in Ge.", "In a separate calculation of its elastic constants at 0 K, a strain lowered the structure's energy, so it came out mechanically unstable. These values are for it undistorted.", "Through its 4 Te, each Al shares corners with 4 Al (Al–Te–Al 109°) and 4 Ge. Through its 4 Te, Ge shares corners with 8 Al.", "No moments survive from a start with parallel spins.", "The band gap is indirect, from the zone-boundary point k = (0.5, 0, 0.5) to the zone-boundary point k = (0, 0, 1). The least direct gap lies at a point near k = (0.02, 0.49, 0). Here k is in the reciprocal axes of the conventional cell."], "on_the_method": {"known_error": "On compounds with a large volume per atom in our tests, it missed measured formation enthalpies by 0.06 eV per atom and volumes by 1.7% on average. Its competing phases and elements may have used any of our builds. Put on one zero, their energies agreed within 0.13 meV per atom in nine of ten, but about one magnetic run in fifty ended in another state."}}, "run_times": {"relaxation_and_ground_state": ["The learned potential PET-MAD, first guess at the structure, which DFT may not use (7 atoms): 11 s on 4 vCPUs (Intel Xeon).", "r²SCAN+rVV10 single point, 3 runs (7 atoms): from 8 s (4×4×4 k-mesh) to 15 s (200 k-points) on 4 vCPUs (AMD EPYC), summing to 35 s.", "r²SCAN+rVV10 relaxation (7 atoms, 75 k-points, 5 steps): 15 s on 4 vCPUs (AMD EPYC).", "r²SCAN+rVV10 single point with band energies (7 atoms, 5×5×5 k-mesh, bands at 88 k-points): 8 s on 16 vCPUs (AMD EPYC).", "r²SCAN+rVV10 single point with band energies, 2 runs (7 atoms, 5×5×5 k-mesh): 16 s (bands at 40 k-points) and 16 s (bands at 15 k-points) on 4 vCPUs (AMD EPYC).", "r²SCAN+rVV10+SOC single point with band energies (7 atoms, 4×4×4 k-mesh, bands at 10 k-points): 9 s on 16 vCPUs (AMD EPYC).", "Together these used 11 vCPU-minutes."]}}